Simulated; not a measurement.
{"material": "amorphous SiO₂/largely crystalline HfO₂ with an oxide layer of Tb", "family": "dipole layers between amorphous silica and largely crystalline hafnia", "design": {"dopant": "Tb", "codopant": null, "share": 50}, "added_cations_1e14_per_cm2": {"Tb": 7.26}, "method": "Learned potentials made this structure. NEP89 quenched the two films, and PET-MAD relaxed them, and then, with every mass set to 25 u, melted the middle of the stack at 5000 K, held it at 3200 K for 4.5 ps, cooled it to 1400 K in 9 ps and then to 100 K, and relaxed it. r²SCAN in our DFT code at 500 eV (PAW, Γ point, dipole correction) then relaxed it for up to 12 steps, towards 0.12 eV/Å. Atoms tagged 0 stayed where the potentials put them, and those tagged 2 moved as one body. The undoped stacks' and crystalline oxides' values were calculated beforehand in our DFT code, with the same PAW files. A threshold shift is the vacuum step of a blank, which is the same stack with a layer of HfO₂, less this stack's. The learned potential is poor for open 4f shells, so it melted Y in place of Tb, and only the DFT relaxation tells the two apart. There Tb is trivalent, with its 4f electrons held in the core, so their levels are left out of the gap.", "check_against_measurements": "This method missed its check: for six elements, differences between mean shifts were 0.32 V off, where 0.25 was allowed and predicting no change gives 0.44. That supports a large change's direction, and not its size. The other quantities are unchecked. No measured shift was compared for Tb.", "limits": "There is no silicon channel, gate metal or fixed charge, and the layer was put at the interface by hand. The potentials have no explicit long-range electrostatics. PET-MAD's energies favour large dipoles more than r²SCAN's do, so it probably exaggerates differences between layers. The slab's free faces can set its gap. The melt's height is fixed by an assumed volume for each oxide, which the added thickness mostly repeats.", "note": "This is one small glass. Its step scatters from glass to glass by 0.6 to 1.2 V, depending on the layer, so only the mean of many is a prediction. A state's shares are as our DFT code divides it among the atoms, and another division would give other shares.", "caution": "Some of these results are doubtful; see the notes after them.", "zero_of_the_shifts": "The blank only adds HfO₂ to HfO₂, which should shift nothing, yet its vacuum step lies 0.26 ± 0.05 V from that of the stack with no layer, for an unknown cause. So the zero of these shifts is unsure by about that much, and those from the blank were mostly more negative than the measured ones.", "threshold_shift_of_all_cells_V": {"mean": -0.387, "standard_error": 0.08, "cells": 128, "mean_from_the_stack_with_no_layer": -0.123}, "r2SCAN": {"vacuum_step_hafnia_less_silica_eV": -1.825, "slab_gap_eV": 4.044, "highest_filled_state_shares": {"O": 0.96, "Si": 0.03, "Hf": 0.0, "Tb": 0.01}, "lowest_empty_state_shares": {"O": 0.52, "Si": 0.03, "Hf": 0.31, "Tb": 0.14}, "threshold_shift_V": 0.53, "largest_force_left_eV_per_angstrom": 0.082, "dopants": {"Tb": {"effective_coordination_number": 5.33, "oxygen_bond_angstrom": 2.255, "share_of_its_oxygens_on_Si": 0.57, "share_of_its_oxygens_on_Hf": 0.62}}, "Si_O_Si_bridges": 39, "oxygens_on_one_Si": 19, "O_O_bonds": 0}, "structure_from_the_learned_potentials": {"cell_angstrom": [10.5, 10.5, 29.0], "elements": "O O Si O O O O Si O O O Si O O O Si O Si Si O O O O O O O Si O Si Si O O O Si O O Si O Si O Si O O O O Si O O Si O Si O O O O Si O O Si O O Si Si O O Si Si O Si Si O O O O Hf O O O O O O O O O Hf Hf O Hf Hf O O Hf O Hf O O O Hf O Hf Hf O O O O O O Hf Hf O O O Hf Hf O O Hf O Hf O O Hf O O O Hf O O O O Hf Hf O Hf O O O Hf O O O O Hf Hf Tb O O O Tb O Tb O O Tb O O Tb O O Tb O O Tb Tb", "tags": "10001001100001100100101100100110101011111001100111110011100001001111001122121112221222121112211211212121222122111212121122221221111222112111212111111111111111111111", "positions_angstrom": [[6.368, 9.121, 9.817], [10.329, 9.98, 5.383], [3.38, 1.358, 6.086], [6.757, 5.049, 8.28], [0.71, 9.271, 9.875], [6.169, 8.656, 5.583], [4.841, 9.188, 7.765], [4.968, 6.032, 12.021], [6.076, 7.149, 12.435], [3.032, 5.545, 5.158], [8.821, 7.913, 5.459], [7.364, 7.682, 6.126], [7.902, 3.769, 6.311], [6.493, 5.929, 15.039], [2.907, 2.159, 10.312], [0.332, 0.782, 6.201], [10.494, 8.426, 7.491], [4.059, 2.071, 9.137], [10.331, 9.633, 8.58], [9.469, 2.91, 8.307], [8.75, 9.766, 8.94], [4.723, 3.605, 8.907], [7.234, 3.225, 9.955], [5.031, 0.831, 9.547], [10.488, 4.592, 6.603], [1.016, 7.548, 5.192], [0.533, 4.965, 10.65], [3.54, 8.05, 5.82], [9.413, 3.357, 6.746], [5.687, 4.611, 14.682], [9.215, 1.701, 10.69], [0.295, 0.471, 7.805], [0.897, 1.585, 12.119], [10.304, 8.426, 5.861], [4.814, 4.961, 13.332], [1.853, 0.997, 5.766], [0.042, 4.171, 15.536], [8.917, 2.191, 13.279], [2.586, 8.24, 14.775], [9.593, 10.253, 12.606], [2.192, 2.505, 11.731], [9.912, 2.078, 5.879], [6.963, 6.157, 5.823], [3.403, 6.43, 11.906], [1.07, 4.876, 9.144], [3.625, 4.202, 5.924], [1.872, 6.428, 7.323], [8.761, 3.915, 15.236], [7.721, 8.524, 9.162], [5.621, 5.234, 10.755], [6.07, 4.285, 9.518], [0.428, 6.401, 11.379], [3.558, 1.579, 7.693], [3.666, 2.724, 5.234], [3.138, 2.674, 13.027], [4.926, 9.679, 9.34], [3.732, 9.074, 10.225], [4.324, 0.111, 5.619], [2.386, 6.914, 5.84], [5.187, 4.408, 6.291], [7.48, 7.823, 7.726], [8.19, 3.581, 13.724], [4.714, 9.126, 6.164], [2.556, 3.998, 7.147], [0.027, 2.714, 16.367], [8.844, 3.017, 9.82], [9.784, 1.278, 12.147], [2.15, 6.719, 15.162], [6.7, 4.818, 6.668], [1.29, 4.928, 7.559], [9.544, 4.306, 10.569], [8.311, 7.412, 10.133], [6.507, 5.706, 23.778], [1.257, 8.46, 22.017], [6.615, 3.547, 18.607], [1.249, 5.732, 21.826], [3.461, 7.052, 17.722], [1.949, 4.288, 15.827], [7.418, 5.193, 17.785], [4.761, 8.461, 22.006], [4.759, 0.486, 21.821], [6.507, 0.455, 23.773], [2.466, 9.228, 16.082], [3.004, 5.707, 23.772], [10.01, 9.579, 22.315], [8.255, 1.742, 23.41], [1.945, 4.536, 18.372], [8.256, 6.991, 23.408], [1.484, 0.806, 19.797], [6.455, 0.866, 16.472], [1.431, 8.728, 13.659], [4.757, 1.744, 23.404], [4.756, 3.21, 22.015], [4.825, 0.953, 19.754], [6.594, 4.618, 20.202], [10.007, 8.144, 23.842], [9.856, 8.254, 16.162], [8.418, 0.906, 19.75], [6.505, 8.147, 23.829], [6.605, 9.692, 17.642], [4.757, 6.996, 23.399], [9.849, 4.681, 19.908], [6.505, 2.896, 23.839], [6.626, 1.933, 19.936], [1.253, 3.207, 22.014], [10.004, 5.702, 23.778], [8.263, 8.456, 22.017], [9.958, 8.852, 18.149], [10.002, 4.326, 22.308], [10.003, 2.894, 23.835], [8.561, 0.002, 17.85], [3.116, 1.797, 20.223], [0.053, 3.492, 18.517], [3.003, 4.328, 22.308], [10.259, 1.937, 19.828], [3.01, 8.146, 23.829], [2.898, 8.85, 18.179], [10.01, 0.454, 23.787], [3.209, 3.236, 17.167], [9.888, 9.804, 20.084], [3.004, 2.896, 23.835], [3.01, 9.579, 22.304], [8.262, 0.48, 21.83], [4.758, 5.731, 21.822], [1.002, 7.567, 18.35], [1.255, 1.743, 23.407], [3.011, 0.455, 23.771], [10.267, 5.28, 16.781], [6.604, 3.195, 14.277], [4.777, 2.724, 18.346], [9.94, 9.119, 14.248], [6.507, 4.328, 22.309], [8.253, 3.203, 22.015], [1.254, 6.993, 23.406], [2.879, 9.66, 20.081], [4.089, 8.233, 14.226], [8.254, 5.731, 21.826], [1.775, 6.121, 17.147], [6.61, 8.376, 16.162], [8.256, 7.808, 18.344], [1.252, 0.484, 21.826], [8.349, 7.922, 13.86], [6.513, 9.579, 22.304], [6.091, 8.34, 14.144], [1.383, 0.794, 16.229], [1.171, 10.134, 18.082], [5.99, 10.24, 13.863], [8.445, 2.634, 18.191], [2.411, 4.893, 13.598], [6.67, 9.959, 19.783], [8.518, 6.62, 11.98], [1.712, 2.082, 18.074], [4.725, 3.949, 15.796], [8.174, 6.599, 16.279], [7.957, 4.73, 12.708], [1.572, 4.052, 11.552], [2.026, 8.218, 11.117], [9.957, 0.285, 15.3], [3.308, 1.639, 15.943], [5.085, 1.457, 14.714], [4.611, 10.072, 18.13], [0.289, 4.585, 14.005], [8.496, 1.663, 16.141], [8.175, 6.068, 19.7]]}, "structure_after_r2SCAN": {"cell_angstrom": [10.5, 10.5, 29.0], "elements": "O O Si O O O O Si O O O Si O O O Si O Si Si O O O O O O O Si O Si Si O O O Si O O Si O Si O Si O O O O Si O O Si O Si O O O O Si O O Si O O Si Si O O Si Si O Si Si O O O O Hf O O O O O O O O O Hf Hf O Hf Hf O O Hf O Hf O O O Hf O Hf Hf O O O O O O Hf Hf O O O Hf Hf O O Hf O Hf O O Hf O O O Hf O O O O Hf Hf O Hf O O O Hf O O O O Hf Hf Tb O O O Tb O Tb O O Tb O O Tb O O Tb O O Tb Tb", "tags": "10001001100001100100101100100110101011111001100111110011100001001111001122121112221222121112211211212121222122111212121122221221111222112111212111111111111111111111", "positions_angstrom": [[6.41, 9.105, 9.814], [10.329, 9.98, 5.383], [3.38, 1.358, 6.086], [6.757, 5.049, 8.28], [0.721, 9.284, 9.866], [6.169, 8.656, 5.583], [4.841, 9.188, 7.765], [5.147, 6.067, 11.94], [6.319, 7.133, 12.263], [3.032, 5.545, 5.158], [8.821, 7.913, 5.459], [7.364, 7.682, 6.126], [7.902, 3.769, 6.311], [6.787, 6.05, 14.801], [2.952, 2.08, 10.279], [0.332, 0.782, 6.201], [10.494, 8.426, 7.491], [4.106, 2.059, 9.109], [10.331, 9.633, 8.58], [9.469, 2.91, 8.307], [8.754, 9.793, 8.928], [4.723, 3.605, 8.907], [7.265, 3.189, 9.928], [5.148, 0.867, 9.482], [10.488, 4.592, 6.603], [1.016, 7.548, 5.192], [0.614, 4.937, 10.612], [3.54, 8.05, 5.82], [9.413, 3.357, 6.746], [5.893, 4.762, 14.609], [9.309, 1.774, 10.712], [0.295, 0.471, 7.805], [0.993, 1.576, 12.16], [10.304, 8.426, 5.861], [5.0, 5.015, 13.264], [1.853, 0.997, 5.766], [0.349, 4.262, 15.342], [9.037, 2.174, 13.329], [2.943, 8.285, 14.522], [9.682, 10.238, 12.494], [2.278, 2.477, 11.69], [9.912, 2.078, 5.879], [6.963, 6.157, 5.823], [3.582, 6.467, 11.82], [1.141, 4.82, 9.127], [3.625, 4.202, 5.924], [1.872, 6.428, 7.323], [9.004, 4.065, 15.095], [7.76, 8.523, 9.149], [5.698, 5.2, 10.703], [6.1, 4.243, 9.488], [0.58, 6.383, 11.309], [3.558, 1.579, 7.693], [3.666, 2.724, 5.234], [3.265, 2.708, 12.934], [5.005, 9.717, 9.311], [3.803, 9.185, 10.219], [4.324, 0.111, 5.619], [2.386, 6.914, 5.84], [5.187, 4.408, 6.291], [7.48, 7.823, 7.726], [8.326, 3.632, 13.67], [4.714, 9.126, 6.164], [2.556, 3.998, 7.147], [0.334, 2.738, 16.011], [8.876, 3.046, 9.814], [9.88, 1.277, 12.133], [2.494, 6.784, 14.946], [6.7, 4.818, 6.668], [1.29, 4.928, 7.559], [9.587, 4.368, 10.523], [8.418, 7.409, 10.067], [6.948, 5.731, 23.458], [1.698, 8.485, 21.697], [7.01, 3.578, 18.308], [1.69, 5.758, 21.506], [3.854, 7.11, 17.433], [2.184, 4.314, 15.589], [7.766, 5.241, 17.506], [5.202, 8.487, 21.685], [5.201, 0.512, 21.5], [6.949, 0.481, 23.453], [2.851, 9.315, 15.787], [3.446, 5.733, 23.452], [10.451, 9.605, 21.995], [8.697, 1.768, 23.09], [2.385, 4.603, 18.145], [8.697, 7.017, 23.087], [1.864, 0.85, 19.487], [6.817, 0.854, 16.226], [1.765, 8.752, 13.408], [5.198, 1.77, 23.084], [5.197, 3.236, 21.695], [5.225, 0.976, 19.448], [7.026, 4.632, 19.901], [10.448, 8.17, 23.522], [10.282, 8.207, 15.895], [8.831, 0.963, 19.467], [6.946, 8.172, 23.509], [7.023, 9.68, 17.411], [5.198, 7.022, 23.079], [10.278, 4.709, 19.646], [6.946, 2.922, 23.519], [7.039, 1.95, 19.628], [1.694, 3.233, 21.694], [10.445, 5.728, 23.458], [8.704, 8.482, 21.697], [10.365, 8.918, 17.849], [10.444, 4.352, 21.987], [10.445, 2.92, 23.515], [8.96, 0.052, 17.568], [3.513, 1.84, 19.875], [0.409, 3.533, 18.226], [3.445, 4.353, 21.987], [10.641, 1.98, 19.578], [3.452, 8.172, 23.508], [3.295, 8.904, 17.878], [10.452, 0.48, 23.466], [3.595, 3.312, 16.989], [10.337, 9.842, 19.773], [3.446, 2.921, 23.514], [3.451, 9.604, 21.984], [8.704, 0.506, 21.509], [5.199, 5.757, 21.502], [1.399, 7.631, 18.09], [1.696, 1.768, 23.086], [3.453, 0.48, 23.451], [10.602, 5.268, 16.684], [6.77, 3.289, 14.32], [5.183, 2.718, 18.078], [10.272, 9.067, 14.03], [6.948, 4.353, 21.989], [8.695, 3.229, 21.695], [1.695, 7.019, 23.086], [3.299, 9.719, 19.771], [4.444, 8.28, 13.989], [8.696, 5.756, 21.506], [2.164, 6.171, 16.928], [7.008, 8.402, 15.928], [8.65, 7.89, 18.045], [1.694, 0.51, 21.506], [8.678, 7.844, 13.698], [6.955, 9.605, 21.984], [6.454, 8.322, 13.941], [1.776, 0.904, 15.904], [1.577, 10.201, 17.761], [6.419, 10.214, 13.623], [8.856, 2.693, 17.908], [2.608, 4.967, 13.396], [7.082, 9.966, 19.538], [8.738, 6.505, 11.858], [2.009, 2.16, 17.778], [4.95, 4.339, 15.83], [8.568, 6.611, 15.992], [7.988, 4.613, 12.526], [1.626, 4.0, 11.489], [2.131, 8.24, 11.038], [10.334, 0.226, 15.076], [3.748, 1.739, 15.734], [5.476, 1.388, 14.475], [5.03, 10.066, 17.848], [0.448, 4.878, 13.859], [8.86, 1.644, 15.847], [8.596, 6.111, 19.386]]}, "notes_on_the_results": {"known_limit": "Where our DFT code holds a lanthanide's 4f shell in the core, it uses pslibrary's PAW files with an added f projector. That projector was set by agreement with VASP, so a repeat in VASP isn't wholly independent. "}, "run_times": ["melt and quench of 2 cells with the learned potential PET-MAD, 64 runs (164 atoms): 2,140 to 5,360 s each on 4 vCPUs (AMD EPYC, Intel Xeon).", "r²SCAN relaxation in our DFT code, 128 runs (164 atoms): 125 to 1,209 s each on 16 vCPUs (AMD EPYC, Intel Xeon).", "HSE06 single point in our DFT code, 4 runs (164 atoms): 485 to 1,834 s each on 16 vCPUs (AMD EPYC, Intel Xeon)."]}